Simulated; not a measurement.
{"formula": "Gd2W4O15", "space_group": "P2_1/c", "property": "band gap", "method": {"name": "HSE06, without phonons or spin–orbit coupling, but for the values that name the coupling", "program": "dft"}, "notes": ["That is with the moments along c, and is only an estimate, since a magnet's band edges may be other states in the two methods.", "Coordinates of k are in the reciprocal axes of the conventional cell.", "The remaining notes are on the crystal's structure and ground state.", "r²SCAN can choose the wrong magnetic order, or give one to a crystal that really has none."], "caution": "The crystal's structure or ground state is in some doubt; see the notes after the results.", "values": {"band_gap_eV": 5.48, "gap_type": "indirect", "valence_top_at": "zone-boundary point k = (0.5, 0, 0)", "conduction_bottom_at": "Γ", "least_direct_gap_eV": 5.51, "least_direct_gap_at": "zone-boundary point k = (0.5, 0, 0)", "band_gap_with_spin_orbit_eV": 5.4}, "structure": {"cell": {"a": 6.79, "b": 9.753, "c": 10.765, "beta": 105.64}, "sites": [["Gd", "4e", 0.2893, 0.0239, 0.7234], ["W", "4e", 0.1137, 0.0971, 0.1534], ["W", "4e", 0.4172, 0.7456, 0.9887], ["O", "2a", 0, 0, 0], ["O", "4e", 0.0567, 0.03, 0.2919], ["O", "4e", 0.1104, 0.2227, 0.6469], ["O", "4e", 0.2463, 0.6336, 0.3862], ["O", "4e", 0.2833, 0.6546, 0.0824], ["O", "4e", 0.3749, 0.0584, 0.1783], ["O", "4e", 0.3789, 0.1664, 0.9031], ["O", "4e", 0.4837, 0.1296, 0.6049]], "relaxed_in": "r²SCAN", "starting_structure": "a calculated one from the Materials Project"}, "ground_state": {"method": "r²SCAN", "program": "dft", "energy_above_hull_meV_per_atom": 24, "band_gap_eV": 4.4, "band_gap_with_spin_orbit_eV": 4.33, "magnetic_order": "antiferromagnetic", "kind_of_order_is_decided_in_this_method": false}, "notes_on_the_results": {"notes": ["The gap with spin–orbit coupling is HSE06's, less the 0.08 eV that the coupling takes from the gap in r²SCAN on this structure.", "The remaining notes are on the crystal's structure and ground state.", "The magnetic order is undecided, since the lowest states are too close to rank with confidence."], "on_the_method": {"known_error": "In our tests on 35 oxides of early transition metals to which it gave over 4 eV, HSE06's gap was always wider than the measured one, mostly an edge of absorption, by 1.0 eV on average."}}, "run_times": {"this_property": ["HSE06 single point with band energies (42 atoms, 12 k-points, bands at 7 k-points, spin-polarised): 4.3 min on 32 vCPUs (AMD EPYC)."]}}